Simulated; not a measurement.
{"title": "H₂O forming from OH and a neighbouring OH, on bare tetragonal SrTiO₃(001), SrO-ended (after 2 HF)", "sort": "an anion's removal by a neighbour's proton", "process": "chemical etching, by neutral molecules or atoms in a vacuum, with no ions, light or solvent", "equation": "*OH + *OH → *O + H₂O(g)", "notation": "A star marks an atom that is bound to the rest of the solid, a dot a dangling bond, and (g) one molecule or atom in the gas.", "surface": "bare tetragonal SrTiO₃(001), SrO-ended. The surface had already been through *Sr + *O + HF(g) → *Sr–F + *O–H. Then came *Sr + *O + HF(g) → *Sr–F + *O–H. Each earlier step gave the lowest such product that a search found, whatever its barrier.", "series": [{"series": "An anion takes a neighbour's proton and leaves (the earlier steps: 2 × HF)", "what_changes": "the surface and its site", "here": "bare tetragonal SrTiO₃(001), SrO-ended; OH"}], "method": {"slab": "The slab was cut from the bulk crystal, with 5 planes, of which the lowest 2 are held. Its back is bare and relaxed. For this record DFT relaxed all but the 40 held atoms of the slab's 100 (Sr₂₄Ti₁₆H₂O₅₆F₂), in a periodic cell of 11.00 by 11.00 Å at 90° (1.21 nm²) that is 22.5 Å high.", "dft": "Plane-wave PAW DFT, with a cutoff of 570 eV (around which the plane waves fade out), a 2×2 mesh of k-points shifted from Γ by 0.5 and 0.5 of a step, Gaussian smearing of 0.01 eV and a dipole correction. Each gas is one molecule in a box, at the same cutoff. Structures were converged on r²SCAN+rVV10's own forces, to 0.03 eV/Å unless a doubt says otherwise, by our optimiser, in which a learned potential only chooses the next point. Each energy is then a single point with a search for lower electronic states, magnetic ones included. The values in HSE06-D3(BJ), rev-vdW-DF2, RPBE and ωB97M-V are such single points on r²SCAN+rVV10's structures, and not those methods' own minima or saddles. RPBE has no dispersion term, so can put a state that dispersion binds, as it does a large adsorbed molecule, far too high.", "search": "Paths were searched with the potential PET-MAD (PET-MAD-S 1.6, learned from r²SCAN without spin), with D3(BJ) added. From 2 choices of reacting atoms it relaxed 96 poses with the bonds half made, tried to climb from 3 of them to saddles, and drove the bonds from 10 other starts, and found 11 paths, repeats included. 5 of the lowest paths were then tried in DFT. The record gives the lowest, preferring those without side reactions. Each saddle has a negative curvature in DFT, and was followed down on both sides. A lower path, or another reaction altogether, may exist. Beside those counts, a second search from 22 new starts, with another learned potential, offered DFT two further paths. The path that is given came from it. The lowest product was also sought by a second search, from new starts.", "zero_point_terms": "They are harmonic, from the vibrations of 16 atoms at and around the reacting bonds, with all the others held.", "warnings": "The optimiser's points go through the program's interface for dynamics, which can warn of a trajectory's energy whenever the search jumps to an unrelated structure. A real change of electronic state at a given structure shows against its single point, and is then listed as a doubt."}, "known_errors": ["This sort of step hasn't been checked against measurements. Where 17 saddles from the same search were set against experiments, mostly for small molecules on silicon and metals, r²SCAN+rVV10's energy from the gas was off by 0.38 eV on average (70% of their mean size), and too low in 16.", "In a random 44 steps with a whole barrier, a harder search from another seed moved that by a mean 0.04 eV (3%), and lowered no highest saddle by over 0.05 eV, but in two it found only a barrier 0.3 or 0.5 eV (5 or 48%) higher. Of eight with a partial or stray path, it lowered one by 1.05 eV (75% of those barriers' mean). Of 11 with no barrier, it gave a saddle in one. ", "Energies are electronic ones, extrapolated to no smearing, with no zero-point, thermal or entropy terms and no spin–orbit coupling. They hold for this slab and coverage, and the slab's size wasn't varied for this case.", "A surface that earlier steps prepared may not be in its lowest form. "], "doubts": ["This slab is the plain cut of the crystal's low-temperature form, and leaves out any reconstruction of the real face."], "reacting_bonds": {"mechanism_searched": "A proton moves from OH to OH, which leaves as H₂O.", "site_and_mechanism": "directly", "bonds_to_form": ["O89–H100"], "bonds_to_break": ["O93–H100"], "bonds_free_to_break_or_stay": ["O89–Ti57", "O89–Sr81", "O89–Sr85"]}, "outcome": "Two saddles were found on the path. The step's largest rise is from the surface before the step to the products apart.", "values": [{"quantity": "barrier", "definition": "The energy of saddle 2 less that of the surface before the step. It's the path's largest rise from a minimum to a later saddle.", "eV": {"r²SCAN+rVV10": 0.9, "HSE06-D3(BJ)": 0.97, "rev-vdW-DF2": 0.88, "RPBE": 0.79, "ωB97M-V": 0.89}, "agreement": "The slab's 4 methods with dispersion span 0.09 eV, or 10% of r²SCAN+rVV10's value.", "zero_point_term_to_add_eV": {"r²SCAN+rVV10": -0.05}}, {"quantity": "reverse barrier", "definition": "The energy of saddle 1 less that of intermediate 2. It's the largest such rise on the way back from the path's end.", "eV": {"r²SCAN+rVV10": 0.17, "HSE06-D3(BJ)": 0.13, "rev-vdW-DF2": 0.13, "RPBE": 0.05, "ωB97M-V": 0.16}, "agreement": "The slab's 4 methods with dispersion span 0.04 eV, or 24% of r²SCAN+rVV10's value.", "zero_point_term_to_add_eV": {"r²SCAN+rVV10": 0.01}}, {"quantity": "largest rise", "definition": "Each method's own largest rise from one state to a later one, between the reactants and the products, among the states that it calculated. In r²SCAN+rVV10 it's from the surface before the step to the products apart. In r²SCAN+rVV10 its surface after the step lies 0.17 eV above the lowest product found, so a better way to the gas may need up to that much less.", "eV": {"r²SCAN+rVV10": 2.0, "HSE06-D3(BJ)": 2.0, "rev-vdW-DF2": 1.84, "RPBE": 1.33, "ωB97M-V": 1.96}, "agreement": "The slab's 4 methods with dispersion span 0.16 eV, or 8% of r²SCAN+rVV10's value.", "zero_point_term_to_add_eV": {"r²SCAN+rVV10": -0.13}}, {"quantity": "reaction energy", "definition": "The energy of the products apart less that of the surface before the step. It's negative where the step releases energy. The surface after was relaxed from this path's end, and may not be in its lowest form.", "eV": {"r²SCAN+rVV10": 2.0, "HSE06-D3(BJ)": 2.0, "rev-vdW-DF2": 1.84, "RPBE": 1.33, "ωB97M-V": 1.96}, "agreement": "The slab's 4 methods with dispersion agree on the sign, and span 0.16 eV, or 8% of r²SCAN+rVV10's value. RPBE, without dispersion, has the same sign as r²SCAN+rVV10.", "zero_point_term_to_add_eV": {"r²SCAN+rVV10": -0.13}}, {"quantity": "reaction energy to the lowest product found", "definition": "The same equation's energy, to the lowest product of a separate search over sites and conformers, which a learned potential proposed and DFT relaxed. No path to that product was calculated. This case's series take this value. Its route or site: directly. In it Ti57 is bonded to O53, O79, O69, O74, O68 and F99; Sr81 is bonded to F99, O66, O69, O77, O74, O93, O91 and O94; Sr85 is bonded to O73, F99, O79, O90, O67, O93, O69 and O95; O93 is bonded to Ti61, Sr81, Sr85, Sr87 and Sr82. The lowest product also has Ti57–F99, Sr81–F99, Sr83–F99 and Sr86–F99 formed, and Sr82–F99 parted, which its energy includes.", "eV": {"r²SCAN+rVV10": 1.83, "HSE06-D3(BJ)": 1.86, "rev-vdW-DF2": 1.68, "RPBE": 1.23, "ωB97M-V": 1.8}, "agreement": "The slab's 4 methods with dispersion agree on the sign, and span 0.18 eV, or 10% of r²SCAN+rVV10's value. RPBE, without dispersion, has the same sign as r²SCAN+rVV10."}, {"quantity": "reaction energy before anything leaves", "definition": "The energy of the path's end less that of the surface before the step.", "eV": {"r²SCAN+rVV10": 0.88, "HSE06-D3(BJ)": 0.95, "rev-vdW-DF2": 0.85, "RPBE": 0.75, "ωB97M-V": 0.88}, "agreement": "The slab's 4 methods with dispersion agree on the sign, and span 0.10 eV, or 11% of r²SCAN+rVV10's value. RPBE, without dispersion, has the same sign as r²SCAN+rVV10.", "zero_point_term_to_add_eV": {"r²SCAN+rVV10": -0.03}}, {"quantity": "desorption energy of what leaves", "definition": "The energy of the products apart less that of the path's end. It includes the surface's relaxation afterwards, and no barrier to it was searched for. In r²SCAN+rVV10 its surface after the step lies 0.17 eV above the lowest product found, so a better way to the gas may need up to that much less.", "eV": {"r²SCAN+rVV10": 1.12, "HSE06-D3(BJ)": 1.06, "rev-vdW-DF2": 1.0, "RPBE": 0.59, "ωB97M-V": 1.08}, "agreement": "The slab's 4 methods with dispersion agree on the sign, and span 0.12 eV, or 11% of r²SCAN+rVV10's value. RPBE, without dispersion, has the same sign as r²SCAN+rVV10.", "zero_point_term_to_add_eV": {"r²SCAN+rVV10": -0.1}}], "rate_constants": {"about": "log₁₀ of rates in s⁻¹ over one saddle at one site, by harmonic transition-state theory. Each takes its method's energies, and r²SCAN+rVV10's quantum vibrations of the atoms that the zero-point terms cover, with those under 50 cm⁻¹ raised to that. The spread is that of the methods with dispersion. It isn't the whole error, since tunnelling, other paths, anharmonic motion and the other atoms' entropy are left out. None is given where a barrier is too low for the theory, or from a molecule that the method binds by under 3kT. They haven't been checked against measurements, and aren't rates of growth or etching.", "tables": [{"of": "From the surface before the step over saddle 2. The products lie above this saddle, so the whole step can be far slower.", "rates": [{"celsius": 25, "log10_per_second": {"r²SCAN+rVV10": -0.8, "HSE06-D3(BJ)": -1.9, "rev-vdW-DF2": -0.4, "RPBE": 1.1, "ωB97M-V": -0.6}, "spread_in_decades": 1.5}, {"celsius": 250, "log10_per_second": {"r²SCAN+rVV10": 5.8, "HSE06-D3(BJ)": 5.2, "rev-vdW-DF2": 6.1, "RPBE": 6.9, "ωB97M-V": 5.9}, "spread_in_decades": 0.9}, {"celsius": 600, "log10_per_second": {"r²SCAN+rVV10": 9.4, "HSE06-D3(BJ)": 9.0, "rev-vdW-DF2": 9.5, "RPBE": 10.0, "ωB97M-V": 9.4}, "spread_in_decades": 0.5}]}, {"of": "Backwards from intermediate 2 over saddle 1.", "rates": [{"celsius": 25, "log10_per_second": {"r²SCAN+rVV10": 9.4, "HSE06-D3(BJ)": 10.0, "rev-vdW-DF2": 10.0, "RPBE": 11.4, "ωB97M-V": 9.4}, "spread_in_decades": 0.6}, {"celsius": 250, "log10_per_second": {"r²SCAN+rVV10": 10.7, "HSE06-D3(BJ)": 11.1, "rev-vdW-DF2": 11.0, "RPBE": 11.8, "ωB97M-V": 10.7}, "spread_in_decades": 0.4}, {"celsius": 600, "log10_per_second": {"r²SCAN+rVV10": 11.4, "HSE06-D3(BJ)": 11.6, "rev-vdW-DF2": 11.6, "RPBE": 12.1, "ωB97M-V": 11.4}, "spread_in_decades": 0.2}]}]}, "notes": ["Where two minima follow each other on the path, the saddle between them wasn't located. They can differ in conformation or in bonding."], "states": {"about": "All of these are r²SCAN+rVV10's, unless a key names another method. An atom's number is its place in the cell, and a bonded neighbour is any atom within about 1.3 times the sum of the covalent radii, which at a saddle can be a mere contact. Energies count from the surface before the step, with any arriving gas far away. An imaginary wavenumber is from DFT's curvature along a direction that the optimiser's model gave, so its size is a lower limit. Stiff vibrations are the harmonic ones above 1300 cm⁻¹, of the atoms around the reacting bonds alone. A slab's gap and edges are those of the whole thin slab at its k-points, surface states and underside included, so they aren't the material's own. Those points omit Γ, so they can overstate even the slab's gap, and serve only to compare states. Where a molecule has no bound empty level, its LUMO is a state of its box. The dipole is the whole cell's, and is positive where its positive end is on top.", "in_order": [{"state": "the surface before the step", "is": "a minimum", "energy_eV": 0.0, "lengths_Å": {"O89–H100": 3.49, "O93–H100": 0.98, "O89–Ti57": 2.2, "O89–Sr81": 2.55, "O89–Sr85": 2.57}, "stiff_vibrations_per_cm": [3312, 3339], "bonded_neighbours_Å": {"Ti57": "O53 1.86, O79 1.91, O68 1.94, O69 1.95, O74 1.96, O89 2.20", "Sr81": "8 O at 2.52 to 2.78", "Sr85": "F99 2.46, O73 2.51, O89 2.57, O79 2.68, O95 2.69, O67 2.75, O90 2.78, O69 3.03", "O89": "H98 0.98, Ti57 2.20, Sr81 2.55, Sr85 2.57", "O93": "H100 0.98, Ti61 2.20, Sr87 2.51, Sr81 2.52, Sr82 3.10", "H100": "O93 0.98"}, "bader_charges_e": {"Ti57": 2.32, "Sr81": 1.63, "Sr85": 1.65, "O89": -1.4, "O93": -1.41, "H100": 0.62}, "gap_eV": {"r²SCAN+rVV10": 2.71, "HSE06-D3(BJ)": 3.86}, "band_edges_from_the_vacuum_eV": {"r²SCAN+rVV10": {"highest_filled": -5.17, "lowest_empty": -2.46}, "HSE06-D3(BJ)": {"highest_filled": -5.85, "lowest_empty": -1.99}}, "dipole_e_Å": -0.73}, {"state": "the path's start", "is": "a minimum", "energy_eV": 0.0, "lengths_Å": {"O89–H100": 3.49, "O93–H100": 0.98, "O89–Ti57": 2.2, "O89–Sr81": 2.55, "O89–Sr85": 2.57}}, {"state": "saddle 1", "is": "a saddle", "energy_eV": 0.72, "lengths_Å": {"O89–H100": 2.38, "O93–H100": 0.98, "O89–Ti57": 3.89, "O89–Sr81": 2.4, "O89–Sr85": 2.44}, "angles_deg": {"O93–H100–O89": 107, "Ti57–O89–H100": 101, "Sr81–O89–H100": 78, "Sr85–O89–H100": 67}, "imaginary_wavenumber_per_cm": 73, "stiff_vibrations_per_cm": [3482, 3795], "bonded_neighbours_Å": {"Ti57": "O53 1.80, O79 1.91, O74 1.91, O68 1.92, O69 1.97", "Sr81": "8 O at 2.40 to 2.89", "Sr85": "F99 2.43, 8 O at 2.44 to 3.12", "O89": "H98 0.96, Sr81 2.40, Sr85 2.44", "O93": "H100 0.98, Ti61 2.15, Sr87 2.44, Sr81 2.61, Sr82 2.89, Sr85 3.12", "H100": "O93 0.98"}, "bader_charges_e": {"Ti57": 2.28, "Sr81": 1.63, "Sr85": 1.65, "O89": -1.36, "O93": -1.38, "H100": 0.62}, "gap_eV": {"r²SCAN+rVV10": 2.51, "HSE06-D3(BJ)": 3.77}, "dipole_e_Å": -0.9}, {"state": "intermediate 1", "is": "a minimum", "energy_eV": 0.67, "lengths_Å": {"O89–H100": 2.27, "O93–H100": 0.98, "O89–Ti57": 4.05, "O89–Sr81": 2.41, "O89–Sr85": 2.49}, "other_bonds_since_the_reactants": "Ti57–F97 formed"}, {"state": "intermediate 2", "is": "a minimum", "energy_eV": 0.55, "lengths_Å": {"O89–H100": 1.67, "O93–H100": 1.0, "O89–Ti57": 4.17, "O89–Sr81": 2.43, "O89–Sr85": 2.56}, "stiff_vibrations_per_cm": [3072, 3856], "bonded_neighbours_Å": {"Ti57": "O53 1.83, O74 1.92, O79 1.92, O68 1.92, O69 1.98, F97 2.21", "Sr81": "8 O at 2.43 to 2.94, F97 3.11", "Sr85": "F99 2.41, 8 O at 2.56 to 3.10", "O89": "H98 0.96, Sr81 2.43, Sr85 2.56", "O93": "H100 1.00, Ti61 2.10, Sr87 2.44, Sr82 2.61, Sr81 2.94, Sr85 3.10", "H100": "O93 1.00"}, "bader_charges_e": {"Ti57": 2.31, "Sr81": 1.64, "Sr85": 1.66, "O89": -1.33, "O93": -1.39, "H100": 0.61}, "gap_eV": {"r²SCAN+rVV10": 2.69, "HSE06-D3(BJ)": 3.84}, "dipole_e_Å": -0.67, "other_bonds_since_the_reactants": "Ti57–F97 and Sr81–F97 formed"}, {"state": "saddle 2", "is": "a saddle", "energy_eV": 0.9, "lengths_Å": {"O89–H100": 0.99, "O93–H100": 1.97, "O89–Ti57": 4.65, "O89–Sr81": 2.62, "O89–Sr85": 3.12}, "angles_deg": {"O93–H100–O89": 123, "Ti57–O89–H100": 98, "Sr81–O89–H100": 101, "Sr85–O89–H100": 62}, "imaginary_wavenumber_per_cm": 237, "stiff_vibrations_per_cm": [1554, 3285, 3866], "bonded_neighbours_Å": {"Ti57": "O53 1.82, O79 1.92, O74 1.92, O68 1.92, O69 1.94, F97 2.29", "Sr81": "8 O at 2.55 to 2.76, F97 3.09", "Sr85": "F99 2.45, F97 3.05, 8 O at 2.55 to 3.12", "O89": "H98 0.96, H100 0.99, Sr81 2.62, Sr85 3.12", "O93": "Ti61 1.85, Sr87 2.47, Sr82 2.68, Sr81 2.73, Sr85 3.09", "H100": "O89 0.99"}, "bader_charges_e": {"Ti57": 2.31, "Sr81": 1.64, "Sr85": 1.65, "O89": -1.26, "O93": -1.3, "H100": 0.66}, "gap_eV": {"r²SCAN+rVV10": 2.71, "HSE06-D3(BJ)": 3.85}, "dipole_e_Å": -0.3, "other_bonds_since_the_reactants": "Ti57–F97, Sr81–F97 and Sr85–F97 formed"}, {"state": "the path's end", "is": "a minimum", "energy_eV": 0.88, "lengths_Å": {"O89–H100": 1.01, "O93–H100": 2.32, "O89–Ti57": 4.58, "O89–Sr81": 2.67, "O89–Sr85": 2.97}, "stiff_vibrations_per_cm": [1625, 2960, 3851], "bonded_neighbours_Å": {"Ti57": "O53 1.82, O79 1.92, O74 1.92, O68 1.92, O69 1.94, F97 2.29", "Sr81": "8 O at 2.53 to 2.81, F97 3.08", "Sr85": "F99 2.50, F97 3.05, 8 O at 2.55 to 3.11", "O89": "H98 0.96, H100 1.01, Sr81 2.67, Sr85 2.97", "O93": "Ti61 1.83, Sr87 2.47, Sr82 2.66, Sr81 2.68, Sr85 3.11", "H100": "O89 1.01"}, "bader_charges_e": {"Ti57": 2.3, "Sr81": 1.64, "Sr85": 1.65, "O89": -1.26, "O93": -1.28, "H100": 0.66}, "gap_eV": {"r²SCAN+rVV10": 2.7, "HSE06-D3(BJ)": 3.85}, "dipole_e_Å": -0.28, "other_bonds_since_the_reactants": "Ti57–F97, Sr81–F97 and Sr85–F97 formed"}, {"state": "the surface after the step", "is": "a minimum", "bonded_neighbours_Å": {"Ti57": "O53 1.82, O69 1.92, O79 1.92, O68 1.93, O74 1.93, F97 2.31", "Sr81": "O66 2.54, O69 2.55, O93 2.58, O74 2.65, O91 2.67, O77 2.73, O94 2.74, F97 2.90", "Sr85": "F99 2.37, F97 2.95, O73 2.51, O79 2.77, O90 2.78, O67 2.82, O69 2.83, O95 2.84, O93 2.93", "O93": "Ti61 1.84, Sr87 2.55, Sr81 2.58, Sr82 2.84, Sr85 2.93"}, "bader_charges_e": {"Ti57": 2.3, "Sr81": 1.62, "Sr85": 1.65, "O93": -1.3}, "gap_eV": {"r²SCAN+rVV10": 2.69, "HSE06-D3(BJ)": 3.84}, "band_edges_from_the_vacuum_eV": {"r²SCAN+rVV10": {"highest_filled": -4.74, "lowest_empty": -2.04}, "HSE06-D3(BJ)": {"highest_filled": -5.41, "lowest_empty": -1.57}}, "dipole_e_Å": -0.45, "other_bonds_since_the_reactants": "Ti57–F97, Sr81–F97 and Sr85–F97 formed"}, {"state": "the leaving gas", "is": "a molecule of H₂O", "lengths_Å": {"O89–H100": 0.96}, "stiff_vibrations_per_cm": [1642, 3810, 3911], "bonded_neighbours_Å": {"O89": "H98 0.96, H100 0.96", "H100": "O89 0.96"}, "bader_charges_e": {"O89": -1.14, "H100": 0.57}, "homo_lumo_gap_eV": {"r²SCAN+rVV10": 7.22, "HSE06-D3(BJ)": 7.97}}]}, "structures": {"about": "Positions in Å of the reacting groups and the atoms that hold them, with the vacuum along +z. The minima and saddles are r²SCAN+rVV10's. The slab is periodic in its plane, so two bonded atoms may be printed a cell apart.", "the path's start": "O53 10.99 -0.03 9.97; Ti57 11.01 0.03 11.83; Ti61 13.75 2.75 11.80; O68 9.58 -1.26 12.09; O69 12.50 1.28 11.85; O74 12.28 -1.45 11.99; O79 9.74 1.45 11.92; Sr81 13.82 -0.02 13.68; Sr82 13.70 5.53 13.78; Sr85 10.93 2.89 13.85; Sr87 5.55 2.73 13.65; O89 11.32 0.36 13.99; O93 14.08 2.46 13.97; F97 9.75 -1.16 15.31; H98 10.80 -0.14 14.66; H100 13.56 2.95 14.64", "saddle 1": "O53 11.08 0.05 9.97; Ti57 11.01 0.00 11.77; Ti61 13.75 2.74 11.84; O68 9.62 -1.32 11.85; O69 12.40 1.35 12.10; O74 12.31 -1.35 12.11; O79 9.70 1.36 12.08; Sr81 13.84 0.08 13.85; Sr82 13.82 5.52 13.79; Sr85 11.08 2.89 14.04; Sr87 5.61 2.76 13.66; O89 12.23 1.14 15.28; O93 14.20 2.66 13.94; F97 10.39 -0.57 14.37; H98 11.56 0.48 15.48; H100 13.65 2.95 14.70", "saddle 2": "O53 11.06 0.04 9.96; Ti57 11.00 0.01 11.78; Ti61 13.76 2.73 11.95; O68 9.60 -1.31 11.88; O69 12.39 1.32 12.11; O74 12.31 -1.39 12.02; O79 9.69 1.40 11.97; Sr81 13.84 0.00 13.74; Sr82 13.68 5.36 13.86; Sr85 11.00 2.88 13.84; Sr87 5.55 2.73 13.64; O89 12.95 1.40 15.77; O93 14.08 2.72 13.77; F97 10.78 -0.16 14.05; H98 12.55 1.50 16.64; H100 13.19 2.32 15.48", "the path's end": "O53 11.06 0.03 9.96; Ti57 11.00 0.00 11.78; Ti61 13.76 2.74 11.94; O68 9.60 -1.31 11.88; O69 12.39 1.32 12.11; O74 12.31 -1.39 12.02; O79 9.70 1.40 11.97; Sr81 13.83 0.05 13.76; Sr82 13.68 5.35 13.86; Sr85 10.98 2.87 13.82; Sr87 5.55 2.74 13.64; O89 12.74 1.46 15.75; O93 14.09 2.72 13.75; F97 10.77 -0.17 14.05; H98 12.28 1.29 16.58; H100 12.87 2.46 15.71"}, "run_times": ["search for the lowest product with the learned potential PET-MAD and D3(BJ), 3 runs (98 to 100 atoms): 198 to 302 s each on 16 vCPUs (AMD EPYC, Intel Xeon).", "r²SCAN+rVV10 relaxation, with the learned potential PET-MAD choosing the steps, 13 runs (96 to 100 atoms): 74 to 230 s each on 16 vCPUs (AMD EPYC, Intel Xeon, Intel Xeon 6975P-C, Intel Xeon Platinum 8124M).", "r²SCAN+rVV10 single point, with a search for lower electronic states, 20 runs (96 to 100 atoms): 198 to 1,089 s each on 16 vCPUs (AMD EPYC, Intel Xeon, Intel Xeon 6975P-C, Intel Xeon Platinum 8259CL).", "r²SCAN+rVV10 relaxation of a molecule in the DFT code, with the learned potential PET-MAD choosing the steps, 2 runs (2 to 3 atoms): 11 to 29 s each on 8 vCPUs (AMD EPYC, Intel Xeon).", "r²SCAN+rVV10 single point of a molecule in the DFT code, with a search for lower electronic states, 2 runs (2 to 3 atoms): 17 to 27 s each on 8 vCPUs (AMD EPYC, Intel Xeon).", "relaxations with the learned potential PET-MAD and D3(BJ), 2 runs (97 to 100 atoms): 68 to 244 s each on 8 vCPUs (AMD EPYC, Intel Xeon).", "search for the step's paths with the learned potential PET-MAD and D3(BJ) (100 atoms): 3,813 s on 16 vCPUs (AMD EPYC).", "starts for a second search with the learned potential PET-MAD and D3(BJ) (100 atoms): 441 s on 8 vCPUs (AMD EPYC).", "searches for saddles and their ends with a learned potential, and not DFT (100 atoms): 101 s on one shared H100.", "single points on a second search's paths with the learned potential PET-MAD and D3(BJ) (100 atoms): 80 s on 4 vCPUs (AMD EPYC).", "r²SCAN+rVV10 search for saddles and their ends in the DFT code, with the learned potential PET-MAD choosing the steps (100 atoms): 3,950 s on 16 vCPUs (AMD EPYC).", "first guesses at the step's saddles with the learned potential PET-MAD and D3(BJ) (100 atoms): 584 s on 16 vCPUs (AMD EPYC).", "relaxations with a learned potential, and not DFT (97 atoms): 4 s on one shared H100.", "checks of the proposed structures with the learned potential PET-MAD and D3(BJ) (100 atoms): 41 s on 8 vCPUs (Intel Xeon).", "rev-vdW-DF2 single point, with a search for lower electronic states, 3 runs (97 to 100 atoms): 115 to 218 s each on 16 vCPUs (Intel Xeon, Intel Xeon 6975P-C).", "RPBE single point, with a search for lower electronic states, 3 runs (97 to 100 atoms): 148 to 230 s each on 16 vCPUs (AMD EPYC, Intel Xeon, Intel Xeon 6975P-C).", "HSE06-D3(BJ) single point, with a search for lower electronic states, 3 runs (97 to 100 atoms): 28 to 32 s each on one H100.", "ωB97M-V single point, with a search for lower electronic states, 3 runs (97 to 100 atoms): 71 to 73 s each on one H100.", "rev-vdW-DF2 single point of a molecule in the DFT code, with a search for lower electronic states (3 atoms): 21 s on 8 vCPUs (Intel Xeon).", "RPBE single point of a molecule in the DFT code, with a search for lower electronic states (3 atoms): 11 s on 8 vCPUs (Intel Xeon).", "HSE06-D3(BJ) single point of a molecule in the DFT code, with a search for lower electronic states (3 atoms): 20 s on 8 vCPUs (Intel Xeon).", "ωB97M-V single point of a molecule in the DFT code, with a search for lower electronic states (3 atoms): 58 s on 8 vCPUs (Intel Xeon).", "rev-vdW-DF2 single points on 4 structures in the DFT code, with a search for lower electronic states (100 atoms): 458 s on 16 vCPUs (Intel Xeon).", "RPBE single points on 4 structures in the DFT code, with a search for lower electronic states (100 atoms): 1,021 s on 16 vCPUs (Intel Xeon).", "HSE06-D3(BJ) single points on 4 structures in the DFT code, with a search for lower electronic states (100 atoms): 136 s on one H100.", "ωB97M-V single points on 4 structures in the DFT code, with a search for lower electronic states (100 atoms): 295 s on one H100.", "r²SCAN+rVV10 force constants by finite differences in the DFT code, 6 runs (97 to 100 atoms): 1,700 to 2,714 s each on 16 vCPUs (AMD EPYC 9755, Intel Xeon 6975P-C).", "r²SCAN+rVV10 force constants by finite differences in the DFT code (3 atoms): 73 s on 8 vCPUs (Intel Xeon)."]}